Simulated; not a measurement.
{"formula": "Hf2ZrNi9", "space_group": "P4/mmm", "property": "Bader charges", "method": {"name": "r²SCAN, with Bader's analysis of the density", "program": "our DFT code", "known_error": "In our tests on over 100 crystals, our DFT code's and VASP's mean charges of an element differed by 0.01 e in the median, and by about 0.3 e at most, in perchlorates, where our DFT code's match a calculation with all the electrons."}, "notes": ["A Bader charge is not an oxidation state: in a salt it's usually smaller, and in an alloy it also counts how the atoms share the space.", "Our own script averages the atoms' charges, and gives any maximum of the density on a bond between two like atoms of a non-metal or metalloid to those atoms.", "Electrons between the atoms, as in an electride, count as an atom's unless the density has a maximum there.", "The values leave out spin–orbit coupling."], "caution": "The crystal's structure or ground state is in some doubt; see the notes after the results.", "values": {"mean_charges_e": {"Hf": 1.62, "Zr": 1.59, "Ni": -0.54}, "mean_basin_volumes_Å3": {"Hf": 11.9, "Zr": 11.9, "Ni": 12.9}}, "structure": {"cell": {"a": 3.701, "c": 11.115}, "sites": [["Hf", "2g", 0, 0, 0.3338], ["Zr", "1a", 0, 0, 0], ["Ni", "1c", 0.5, 0.5, 0], ["Ni", "2e", 0, 0.5, 0.5], ["Ni", "2h", 0.5, 0.5, 0.3339], ["Ni", "4i", 0, 0.5, 0.1677]], "relaxed_in": "r²SCAN", "starting_structure": "a calculated one from the Alexandria database"}, "ground_state": {"method": "r²SCAN", "program": "our DFT code", "energy_above_hull_meV_per_atom": 39, "magnetic_order": "none"}, "notes_on_the_results": {"notes": ["The remaining notes are on the crystal's structure and ground state.", "Another structure of this formula, one built by analogy in space group R-3m, lies 38 meV per atom below the crystal."]}, "run_times": {"this_property": ["Our DFT code, r²SCAN single point with Bader charges (12 atoms, 588 k-points): 73 s on 4 vCPUs (Intel Xeon)."]}}